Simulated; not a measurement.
{"formula": "CrPSeS3", "space_group": "C2/m", "property": "dielectric response", "method": {"name": "r²SCAN+rVV10 finite displacements for the vibrations and the Born charges, by forces and Berry phases, and HSE06 perturbation theory for the electronic permittivity, at 0 K, in its magnetic order", "program": "dft", "known_error": "In our tests of this method on magnetic insulators in which HSE06 gave a value, most of them with a U, the electronic permittivity was typically 5% from the measured one (12 crystals, whose mean errors reached 10%), and the static one typically 7% (15, many measured at room temperature, whose mean errors reached 21%), but no tested crystal was made of layers or chains."}, "notes": ["Perturbation theory here doesn't take r²SCAN with spin, so the electronic permittivity is HSE06's, on the same structure.", "The indices and the reflectance, at normal incidence, hold well below the gap and above the vibrations, and the polarisability is by Clausius and Mossotti's relation. A single permittivity is a mean over directions, and the single index and the reflectance follow from the mean electronic permittivity. The principal indices are listed lowest first, and the birefringence is their spread.", "Tensors have x along a and y in the plane of a and b, and a Born tensor is that of the atom at its site's listed position, with a row for each direction of the field. An element's sites are numbered in the structure's order.", "The listed frequencies are harmonic, at Γ and transverse, with each degenerate set given once. Stability away from Γ wasn't calculated.", "The remaining notes are on the crystal's structure and ground state.", "Without a U, the gap in r²SCAN+rVV10 of a compound with moments on an open d shell can be several times too narrow.", "r²SCAN+rVV10 can choose the wrong magnetic order, or give one to a crystal that really has none."], "caution": "Some of these results are doubtful; see the notes after them.", "structure": {"cell": {"a": 11.005, "b": 7.405, "c": 6.162, "beta": 92.78}, "sites": [["Cr", "4g", 0, 0.2493, 0], ["P", "4i", 0.2059, 0, 0.8392], ["Se", "4i", 0.1304, 0, 0.1711], ["S", "4i", 0.394, 0, 0.8056], ["S", "8j", 0.135, 0.2298, 0.7072]], "relaxed_in": "r²SCAN+rVV10", "starting_structure": "a calculated one from the Open Quantum Materials Database"}, "values": {"static_permittivity": 8.31, "electronic_permittivity": 6.52, "ionic_permittivity": 1.79, "refractive_index": 2.55, "principal_refractive_indices": [2.14, 2.675, 2.799], "birefringence": 0.659, "reflectance_below_the_gap": 0.191, "electronic_polarisability_Å3_per_formula_unit": 19.4, "static_permittivity_tensor": [[11.2, 0, -0.44], [0, 8.88, 0], [-0.44, 0, 4.82]], "electronic_permittivity_tensor": [[7.82, 0, -0.23], [0, 7.15, 0], [-0.23, 0, 4.6]], "born_charges_e": [{"site": "Cr", "mean": 1.81, "tensor": [[1.98, 0, -0.05], [0, 2.63, 0], [-0.38, 0, 0.81]]}, {"site": "P", "mean": 2.64, "tensor": [[4.41, 0, -0.86], [0, 2.67, 0], [-0.1, 0, 0.83]]}, {"site": "Se", "mean": -0.27, "tensor": [[-0.23, 0, 0.17], [0, -0.65, 0], [0.26, 0, 0.08]]}, {"site": "S1", "mean": -1.69, "tensor": [[-3.13, 0, -0.37], [0, -1.61, 0], [-0.12, 0, -0.34]]}, {"site": "S2", "mean": -1.24, "tensor": [[-1.51, 0.32, 0.55], [0.42, -1.52, 0.16], [0.17, 0.16, -0.69]]}], "infrared_active_frequencies_cm-1": [136, 153, 181, 193, 200, 222, 229, 261, 280, 306, 328, 361, 465, 528, 585], "permittivity_that_each_adds": [0.07, 0.1, 0.01, 0.02, 0.03, 0.04, 0.22, 0.14, 0.06, 0.17, 0.23, 0.02, 0.43, 0.1, 0.15], "other_optical_frequencies_cm-1": [86, 101, 114, 149, 152, 160, 190, 199, 227, 230, 266, 271, 291, 335, 355, 479, 520, 577], "highest_polar_longitudinal_frequency_cm-1": 604}, "ground_state": {"method": "r²SCAN+rVV10", "program": "dft", "energy_above_hull_meV_per_atom": 3, "magnetic_order": "antiferromagnetic", "kind_of_order_is_decided_in_this_method": false}, "notes_on_the_results": {"notes": ["Light that passes straight through the layers has indices of 2.675 and 2.794, which differ by 0.119.", "For a field straight across the layers the static permittivity is 4.82. Of the 1.79 that the ions add to the mean permittivity, 0.43 comes from the vibration at 465 cm⁻¹ (kinetic energy 67% P and 26% S), 0.23 from that at 328 cm⁻¹ (43% Cr and 39% S) and 0.22 from that at 229 cm⁻¹ (50% S, 24% Cr, 14% P and 12% Se). The lowest vibration that adds 0.1 or more is at 153 cm⁻¹ (50% Se, 29% S and 11% Cr), and adds 0.10. The polar vibrations' mean frequency, weighted by what each adds and taken over inverse squares, is 288 cm⁻¹. That leaves out those under 153 cm⁻¹, which together add only 0.07.", "The lowest optical vibration's kinetic energy is 52% S, 32% Se and 16% Cr, and the highest one's 60% P and 40% S.", "Where the gap without exact exchange is narrow or closed, as it is here, HSE06's electronic permittivity can be far off.", "The structure's symmetry forbids piezoelectricity.", "For comparison, the crystal was relaxed again and calculated wholly in PBEsol, with a U of 2.8 eV on Cr, without dispersion forces. Its volume there is 1.0% larger. Its gap on the k-mesh is then 1.13 eV. That gives a mean electronic permittivity of 8.43 and a static one of 10.2, with the lowest vibration at 77 cm⁻¹. That relaxation, and any run in PBEsol with phonons or Berry phases, count in this record's times, but not in its values.", "The remaining notes are on the crystal's structure and ground state.", "The magnetic order is undecided, since the lowest states are too close to rank with confidence."]}, "run_times": {"this_property": ["r²SCAN+rVV10 finite-difference Γ-point phonons with their ground state (24 atoms, 50 k-points, spin-polarised): 17 min on 16 vCPUs (Intel Xeon).", "r²SCAN+rVV10 single point with Berry-phase polarisation, 22 runs (24 atoms, 108 k-points, spin-polarised): 24 s to 2.7 min each on 16 vCPUs (Intel Xeon), summing to 35 min.", "HSE06 single point (24 atoms, 18 k-points, spin-polarised): 63 s on 16 vCPUs (Intel Xeon).", "HSE06 DFPT permittivity and Born charges with their ground state (24 atoms, 18 k-points, further k-points of its own for the field's response, spin-polarised): 13 min on 32 vCPUs (Intel Xeon).", "PBEsol+U single point (24 atoms, 18 k-points, spin-polarised): 23 s on 4 vCPUs (AMD EPYC).", "PBEsol+U relaxation, 2 runs (24 atoms, spin-polarised): 10 s (18 k-points, 9 steps) and 20 s (96 k-points, 2 steps) on 16 vCPUs.", "PBEsol+U single point with band energies, 2 runs (24 atoms, 96 k-points, spin-polarised): 34 s (bands at 50 k-points) and 36 s (bands at 36 k-points) on 16 vCPUs (Intel Xeon).", "PBEsol+U DFPT Γ-point phonons, permittivity and Born charges with their ground state (24 atoms, 50 k-points, further k-points of its own for the field's response, spin-polarised): 5.1 min on 16 vCPUs (Intel Xeon).", "Together these used 23 vCPU-hours."]}}